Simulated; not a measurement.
{"formula": "SrBi2TiO6", "space_group": "R3", "property": "band gap", "method": {"name": "HSE06, without phonons or spin–orbit coupling, but for the values that name the coupling", "program": "dft", "known_error": "In our tests on 25 oxides of early transition metals to which it gave 2 to 4 eV, HSE06 missed the measured gap, mostly an edge of absorption, by 0.4 eV on average, and was usually too wide."}, "notes": ["HSE06's band edges were sought on its k-mesh, at points where the ground state's bands lie at or near their edges, and where its own levels pointed to a narrower gap. So a place that symmetry doesn't fix is usually taken from those bands, and is only rough.", "The change that spin–orbit coupling makes to the gap is from HSE06 made self-consistent with it.", "Coordinates of k are in the reciprocal axes of the conventional cell."], "structure": {"cell": {"a": 5.907, "c": 14.801}, "sites": [["Sr", "3a", 0, 0, 0], ["Bi", "3a", 0, 0, 0.2251], ["Bi", "3a", 0, 0, 0.7203], ["Ti", "3a", 0, 0, 0.5098], ["O", "9b", 0.0791, 0.6718, 0.2797], ["O", "9b", 0.0882, 0.3498, 0.1209]], "relaxed_in": "r²SCAN", "starting_structure": "a calculated one from the Alexandria database"}, "values": {"band_gap_eV": 3.97, "gap_type": "indirect", "valence_top_at": "near k = (0.66, −0.41, 0.47)", "conduction_bottom_at": "zone-boundary point k = (0, 0.5, 1)", "least_direct_gap_eV": 4.08, "least_direct_gap_at": "near k = (0.18, 0.3, 1.06)", "band_gap_with_spin_orbit_eV": 3.28, "least_direct_gap_with_spin_orbit_eV": 3.32}, "ground_state": {"method": "r²SCAN", "program": "dft", "energy_above_hull_meV_per_atom": 130, "band_gap_eV": 3.23, "band_gap_with_spin_orbit_eV": 2.61, "magnetic_order": "none"}, "run_times": {"this_property": ["HSE06 single point with band energies, 2 runs (10 atoms): 13 s (3×3×3 k-mesh, bands at 5 k-points) and 25 s (50 k-points, bands at 8 k-points) on 16 vCPUs.", "HSE06+SOC single point with band energies (10 atoms, 3×3×3 k-mesh, bands at 5 k-points): 1.8 min on 16 vCPUs (AMD EPYC).", "Together these used 39 vCPU-minutes."]}}